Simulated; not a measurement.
{"formula": "Li3Ce2NpS6", "space_group": "C2/m", "property": "refractive index and optical absorption", "method": {"name": "r²SCAN by independent particles, moved to HSE06's gap, without excitons, local fields, phonons or spin–orbit coupling", "program": "dft", "known_error": "We have no test on magnets, and in our tests on 54 other crystals with direct gaps over 1.2 eV, it missed the refractive index measured below the gap by 3% on average."}, "notes": ["Spin–orbit coupling, which is left out, splits a partly filled f shell, and may change the gap and this spectrum markedly.", "The onsets share the error of HSE06's gap. We have no test on such magnets, and in our tests on four magnetic dioxides of actinides HSE06 missed the measured gap by 0.3 eV on average.", "The remaining notes are on the crystal's structure and ground state.", "r²SCAN leaves the 4f electron of trivalent Ce at the Fermi level, which can make an insulator a metal. A partly filled 4f shell has several states in r²SCAN, and a calculation can end in one that is up to 0.1 eV per atom above the lowest.", "A partly filled 5f shell has several states in r²SCAN, and a calculation can end in one that is up to 0.1 eV per atom above the lowest, with another gap and another ranking of the magnetic orders.", "The ground state's moments on neptunium are the spins alone, without the orbital moments that spin–orbit coupling brings. The real moments on neptunium, and their order, may be quite different, or they may vanish.", "r²SCAN puts the filled 5f levels of neptunium too high and the empty ones too low, so the real gap may be much wider than r²SCAN's.", "r²SCAN can choose the wrong magnetic order, or give one to a crystal that really has none."], "caution": "Some of these results are doubtful; see the notes after them.", "values": {"refractive_index_at_long_wavelengths": 2.34, "electronic_permittivity": 5.46, "refractive_index_at_589_nm": 2.56, "refractive_index_at_589_nm_by_polarisation": {"perpendicular to the ab plane": 2.32, "at 30° from a": 2.61, "at 30° from b": 2.72}, "birefringence_at_long_wavelengths": 0.22, "birefringence_at_589_nm": 0.405, "abbe_number": null, "onset_of_direct_absorption_at_1_per_μm_eV": 2.15, "onset_above_band_gap_eV": 0.15, "onset_of_direct_absorption_at_10_per_μm_eV": 2.85, "direct_absorption_at_589_nm_per_μm": 0.65, "efficiency_of_an_ideal_solar_cell_0.5_μm_thick_by_direct_absorption_percent": 17.2}, "structure": {"cell": {"a": 7.068, "b": 12.244, "c": 6.619, "beta": 110.8}, "sites": [["Li", "2a", 0, 0, 0], ["Li", "4g", 0, 0.3384, 0], ["Ce", "4h", 0, 0.1671, 0.5], ["Np", "2d", 0, 0.5, 0.5], ["S", "4i", 0.2553, 0, 0.7543], ["S", "8j", 0.2493, 0.3356, 0.755]], "relaxed_in": "r²SCAN", "starting_structure": "a calculated one from the Alexandria database"}, "ground_state": {"method": "r²SCAN", "program": "dft", "energy_above_hull_meV_per_atom": 35, "magnetic_order": "antiferromagnetic"}, "notes_on_the_results": {"notes": ["Every transition is moved up by 1.40 eV, which makes the least direct gap 2.04 eV, as in HSE06. The band gap in HSE06 is 2.00 eV, and without phonons nothing is absorbed between the two.", "The transition across r²SCAN's least direct gap is weak: its Kane energy 2|p|²/m is 0.04 eV, as a mean over polarisations. That is summed over the 2 transitions within about 0.03 eV of the lowest. The first transition at that point whose mean Kane energy is 1 eV or more lies 2.67 eV higher.", "Some polarisation reaches 1 per μm at 2.10 eV, and at 2.30 eV all of them do, a spread of 0.20 eV. The first polarisation lies at 40° from b and the last nearly perpendicular to the ab plane, 75° apart.", "Up to 9 eV, the mean ε₂, smoothed by 0.1 eV, has peaks of 2.9 at 3.0 eV, 6.4 at 5.7 eV and 11 at 8.3 eV.", "Light of 589 nm lies above the direct gap, so the index there is the real part of a complex one, which we haven't tested and which can change fast with the wavelength. The mean index rises by 0.1485 from 656 to 486 nm, for an Abbe number of 10.5, which doesn't count, since the crystal absorbs at or near those wavelengths.", "Sunlight (AM1.5G) offers 14.6 mA/cm² above the band gap of 2.00 eV, of which a film 500 nm thick on a mirror, with no reflection at its front, absorbs 11.1. With only the radiative loss of a perfect absorber with that gap, a film's efficiency would be 17.2%. That is as uncertain as the absorption near the edge.", "The shift exceeds the gap that it corrects, so the strength of the absorption near the edge is uncertain. Where that absorption is strong, the index is uncertain too, even at long wavelengths. In a magnet one shift for all transitions is crude, and those within an ion's own shell, which colour many such crystals, are missing. Its magnetic order, with its orbitals, has less symmetry than the given structure, and so adds to any difference between polarisations. Domains, or warmth, would average that part out. With Np, spin–orbit coupling could lower the edge by anything from almost nothing to about 1.2 eV, and no value from this spectrum is corrected for that. If p, d or f levels of Np form a band edge, spin–orbit coupling mixes them, which can brighten a weak or forbidden transition, though not one that parity forbids, and can shrink the spread between polarisations. r²SCAN misplaces the f levels of Ce and Np, so the transitions from or to them are unreliable."]}, "run_times": {"this_property": ["HSE06 single point with band energies, with its SCF unconverged, 2 runs (24 atoms, 18 k-points, bands at 6 k-points, spin-polarised): 3.5 to 5.0 min each on 32 vCPUs (Intel Xeon).", "PBEsol+U single point, with its SCF unconverged (24 atoms, 6 k-points, spin-polarised): 4.7 min on 4 vCPUs (Intel Xeon).", "PBEsol+U single point, 2 runs (24 atoms, 6 k-points, spin-polarised): 34 s to 7.8 min each on 4 vCPUs (Intel Xeon).", "PBEsol+U search for the lowest filling of the orbitals (24 atoms, 6 k-points, spin-polarised, light settings): 4.9 min on 4 vCPUs (Intel Xeon).", "HSE06 single point with band energies (24 atoms, 18 k-points, bands at 6 k-points, spin-polarised): 12 min on 32 vCPUs (Intel Xeon).", "r²SCAN single point with independent-particle optics, with its SCF unconverged (24 atoms, 90 k-points, 172 empty bands, spin-polarised): 7.0 min on 16 vCPUs (Intel Xeon).", "r²SCAN single point with independent-particle optics (24 atoms, 90 k-points, 172 empty bands, k·p interpolation between the k-points, spin-polarised): 50 min on 32 vCPUs (Intel Xeon).", "r²SCAN single point with independent-particle optics (24 atoms, 90 k-points, 1 k-point for the optics, 107 empty bands, spin-polarised): 14 min on 16 vCPUs (Intel Xeon).", "Together these used 45 vCPU-hours."]}}